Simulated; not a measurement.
{"formula": "MgSnN2", "space_group": "I-42d", "property": "point defect", "of": {"defect": "Sn on Mg's site"}, "method": {"name": "HSE06 supercell at one k-point, with the atoms held where r²SCAN left them after a search in PBEsol, and corrected for its size", "program": "VASP 6.6.1, with our DFT code for the band gap and the permittivities, and pydefect 0.10.1 for the correction"}, "notes": ["Charges from +2 to 0 were calculated, in a supercell of 64 atoms whose images lie 9.7 Å apart. There, at one mean-value k-point, away from Γ, VASP relaxed nine defect structures with PBEsol, and then, with r²SCAN, the best at each charge that the defect held. A relaxation stops, often at its first step in the second functional, once it is predicted to gain under 4 meV more in the first or 8 meV in the second, and that gain is counted. One that runs out of steps may have up to 50 meV left. The size correction (after Kumagai and Oba) uses a static permittivity of 9.3 to 10.2 by axis.", "Only the nearest neighbours are listed, so longer bonds may be left out.", "A shallow level's depth isn't the hybrid's own, since the model takes its mass and permittivity from the study in r²SCAN.", "The remaining notes are on the crystal's structure and ground state.", "The gap in r²SCAN is typically 20 to 30% too narrow, by our tests."], "caution": "Some of these results are doubtful; see the notes after them.", "values": {"host_band_gap_eV": 2.18, "stable_charges": [2, 1, 0], "further_charges_may_be_stable": true, "transition_levels": [{"charges": "+2/+1", "above_valence_band_eV": 2.07, "below_conduction_band_eV": 0.11, "kind": "shallow donor"}, {"charges": "+1/0", "above_valence_band_eV": 2.15, "below_conduction_band_eV": 0.03, "kind": "shallow donor"}]}, "structure": {"cell": {"a": 4.83, "c": 9.564}, "sites": [["Mg", "4a", 0, 0, 0], ["Sn", "4b", 0, 0, 0.5], ["N", "8d", 0.254, 0.25, 0.125]], "relaxed_in": "r²SCAN", "starting_structure": "a calculated one from the Open Quantum Materials Database"}, "ground_state": {"method": "r²SCAN", "program": "our DFT code", "energy_above_hull_meV_per_atom": 21, "magnetic_order": "none"}, "notes_on_the_results": {"notes": ["VASP then ran HSE06 on two of the defect's structures and on the perfect cell, with the atoms held. Those are the states that were stable in r²SCAN or might become so, and the hybrid hasn't tested any other charge. The valence-band top is the perfect cell's highest level, moved by r²SCAN's step from its k-point to the true top, and the gap of 2.2 eV is HSE06's by our DFT code. These values leave out spin–orbit coupling, which hardly changes the ground state's gap.", "As the Fermi level rises through the gap, the defect's charge goes from +2 to +1, then 0. (+2/+1) is shallow: no deeper state of its electron was found, and a hydrogen-like model with a calculated band mass of 0.18 free-electron masses binds it by roughly 0.11 eV. (+1/0) is shallow: no deeper state of its electron was found, and a hydrogen-like model with a calculated band mass of 0.18 free-electron masses binds it by roughly 0.027 eV. No negative state was found to be stable in the gap.", "Counting from the valence-band top, the study from r²SCAN's energies, in the same gap, has (+2/+1) shallow, about 0.11 eV from the conduction-band bottom by a hydrogen-like model; (+1/0) shallow, about 0.027 eV from the conduction-band bottom by a hydrogen-like model.", "At a charge of +2, it has 4 N at 2.09 Å, where Mg had 4 N at 2.10 Å.", "No run was made at a negative charge, since the search stops where PBEsol shows no level of the defect's own for more electrons, so such a state isn't ruled out.", "The remaining notes are on the crystal's structure and ground state.", "The crystal lies 21 meV per atom above another structure of this formula, one from the Materials Project in space group Pna2_1."], "on_the_method": {"known_error": "This sort of defect wasn't checked systematically, but donors' levels deeper than 0.1 eV were 0.3 eV from measured ones on average, and anion vacancies' 0.5 eV."}}, "run_times": {"this_property": ["Our DFT code, HSE06 single point (8 atoms, 147 k-points): 7.6 min on 16 vCPUs (AMD EPYC).", "Our DFT code, r²SCAN single point with band energies (8 atoms, 6×6×6 k-mesh, bands at 4 k-points): 8 s on 4 vCPUs (AMD EPYC).", "Our DFT code, r²SCAN DFPT Γ-point phonons, permittivity and Born charges with their ground state (8 atoms, 200 k-points, further k-points of its own for the field's response): 28 s on 16 vCPUs (AMD EPYC).", "pydefect, finite-size charge corrections, 8 runs: 2 to 3 s each on 4 vCPUs, summing to 17 s.", "Its runs, timed or not, include those on the perfect crystal, and the semilocal search for the defect's structures."]}}